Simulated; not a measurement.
{"formula": "Y2Co3IrP4", "space_group": "P-4m2", "property": "relaxed structure and formation energy", "method": {"name": "r²SCAN", "program": "dft", "known_error": "On magnetic metals in our tests, it missed measured formation enthalpies by 0.08 eV per atom and volumes by 2% on average. Its competing phases and elements may have used any of our builds. Put on one zero, their energies agreed within 0.13 meV per atom in nine of ten, but about one magnetic run in fifty ended in another state."}, "notes": ["A learned potential took the relaxation's first steps, and DFT finished it. No distortion of lower symmetry was looked for, except any that an order of spins or orbitals brings, so the crystal may be unstable against one.", "The values with spin–orbit coupling rest on a further run, with no atom moved and the spins started along c. All the others leave it out.", "The hull is built from a list of measured and predicted phases of these elements, in the same method. Most of those were relaxed by a learned potential and then loosely by DFT, which in a few left the potential's cell as it was.", "In our tests the cohesive energies of 22 transition metals missed by 0.4 eV per atom on average, and a compound carries its elements' errors in proportion.", "The states at the Fermi level are averaged over about 0.1 eV.", "A label such as Co1 counts that element's sites, in the structure's order.", "Our list of phases has no other structure of this formula, so none was compared.", "r²SCAN puts the magnetic metals Cr, Fe and Co too low in energy beside many of their compounds, so one that has been made can seem unstable, most of all where that element is among its competing phases. In our tests, the formation energies of CoSb, Co₂P, Zr₂Co, HfCo₂, FeGe, FeSi and Cr₃Si lay about 0.1 to 0.2 eV per atom above measured ones, but those of Pt's alloys with Cr or Fe (CrPt₃, FePt, FePt₃ and Fe₃Pt) lay about as far below."], "caution": "Some of these results are doubtful; see the notes after them.", "values": {"formation_energy_eV_per_atom": -1.035, "energy_above_hull_meV_per_atom": 37, "cohesive_energy_eV_per_atom": 5.34, "band_gap_eV": 0.0, "states_at_fermi_level_per_eV_per_atom": 0.29, "unenhanced_sommerfeld_coefficient_mJ_per_K2_per_mol_of_atoms": 0.68, "density_g_per_cm3": 7.86, "volume_Å3_per_atom": 14.18, "magnetic_order": "antiferromagnetic", "kind_of_order_is_decided_in_this_method": true, "net_moment_μB_per_formula_unit": 0.0, "formation_energy_with_spin_orbit_eV_per_atom": -1.032, "band_gap_with_spin_orbit_eV": 0.0, "states_at_fermi_level_with_spin_orbit_per_eV_per_atom": 0.3, "dimensions_of_bonding": 3, "is_polar": false, "nearest_neighbours_Å": {"Co–P": 2.21, "Ir–P": 2.38, "Y–P": 2.93}, "neighbours": {"Y": "8 P (4 at 2.93 and 4 at 2.98 Å), 7 Co (4 at 3.02, 2 at 3.10 and 1 at 3.18 Å) and 2 Ir at 3.10 Å [1 more P at 3.74 Å]", "Co1": "4 P at 2.38 Å, 4 Ir at 2.78 Å and 4 Y at 3.10 Å [CoP₄ tetrahedron]", "Co2": "5 P (4 at 2.21 and 1 at 2.23 Å) and 5 Y (4 at 3.02 and 1 at 3.18 Å) [distorted CoP₅ square pyramid]", "Ir": "4 P at 2.38 Å, 4 Co at 2.78 Å and 4 Y at 3.10 Å [IrP₄ tetrahedron]", "P1 and P2": "4 Co at 2.21 Å and 4 Y at 2.93 Å", "P3": "3 Co (1 at 2.23 and 2 at 2.38 Å), 2 Ir at 2.38 Å and 4 Y at 2.98 Å"}, "shortest_distances_of_other_pairs_Å": {"Co–Co": 3.44, "Y–Y": 3.94, "Ir–Ir": 3.94}, "lowest_mixture_of_other_formulas": [{"formula": "YCo5P3", "space_group": "Pnma", "share_of_atoms": 0.54, "formation_energy_eV_per_atom": -0.772, "structure_is_from": "the Materials Project"}, {"formula": "YP", "space_group": "Fm-3m", "share_of_atoms": 0.206, "formation_energy_eV_per_atom": -1.872, "structure_is_from": "the Materials Project"}, {"formula": "Y4Ir8P7", "space_group": "P2_1/m", "share_of_atoms": 0.175, "formation_energy_eV_per_atom": -1.161, "structure_is_by_analogy": true}, {"formula": "IrP2", "space_group": "P2_1/c", "share_of_atoms": 0.079, "formation_energy_eV_per_atom": -0.829, "structure_is_from": "the Materials Project"}], "energy_above_that_mixture_meV_per_atom": 37}, "structure": {"cell": {"a": 3.936, "c": 9.151}, "sites": [["Y", "2g", 0, 0.5, 0.2622], ["Co", "1a", 0, 0, 0], ["Co", "2g", 0, 0.5, 0.61], ["Ir", "1b", 0.5, 0.5, 0], ["P", "1c", 0.5, 0.5, 0.5], ["P", "1d", 0, 0, 0.5], ["P", "2g", 0, 0.5, 0.8537]], "relaxed_in": "r²SCAN", "before_relaxation": {"source": "a calculated one from the Alexandria database", "space_group": "P-4m2", "cell": {"a": 3.953, "c": 9.211}, "sites": [["Y", "2g", 0, 0.5, 0.2624], ["Co", "1a", 0, 0, 0], ["Co", "2g", 0, 0.5, 0.611], ["Ir", "1b", 0.5, 0.5, 0], ["P", "1c", 0.5, 0.5, 0.5], ["P", "1d", 0, 0, 0.5], ["P", "2g", 0, 0.5, 0.8536]]}}, "notes_on_the_results": {"notes": ["Through its 8 P, Y shares faces with 4 Y and 5 Co, edges with 4 Y, 2 Co and 2 Ir, and corners with 4 Y, 8 Co and 4 Ir. Through its 4 P, Co1 shares edges with 4 Y and 4 Ir, and corners with 8 Y and 8 Co (Co–P–Co 112 to 124°). Through its 5 P, Co2 shares faces with 5 Y, edges with 4 Co, and corners with 4 Y, 6 Co (Co–P–Co 124 to 126°) and 2 Ir. Through its 4 P, Ir shares edges with 4 Y and 4 Co, and corners with 8 Y, 4 Co and 4 Ir (Ir–P–Ir 112°).", "The formation energy is relative to hcp Y (ferromagnetic in r²SCAN, unlike the real metal; the moments lower that metal by about 40 meV per Y atom), ferromagnetic fcc Co (lower in r²SCAN than its usual form), fcc Ir and black P (measured enthalpies usually start from red P or else from white P, which lies higher).", "DFT often gives a metal weak moments that the real one lacks, so this one's may not be real.", "Its electrons could fill whole bands, but these overlap the next by at least 1.33 eV."]}, "run_times": {"relaxation_and_ground_state": ["The learned potential PET-OMat, first guess at the structure, which DFT may not use (10 atoms): 8 s on 4 vCPUs (AMD EPYC).", "r²SCAN single point, 7 runs (10 atoms): from 10 s (256 k-points, light settings) to 28 s (256 k-points, spin-polarised, light settings) on 4 vCPUs (AMD EPYC), summing to 2.2 min.", "r²SCAN single point, 5 runs (20 atoms, spin-polarised): from 14 s (128 k-points, light settings) to 65 s (384 k-points) on 16 vCPUs (AMD EPYC), summing to 2.3 min.", "r²SCAN relaxation, 5 runs (spin-polarised, 5 steps): from 18 s (10 atoms, 256 k-points) to 1.8 min (20 atoms, 384 k-points) on 16 vCPUs (AMD EPYC), summing to 3.1 min.", "r²SCAN single point with band energies (20 atoms, 384 k-points, bands at 158 k-points, spin-polarised): 1.9 min on 16 vCPUs (AMD EPYC).", "r²SCAN single point with density of states (20 atoms, 72 k-points, 576-point k-mesh for the density of states, spin-polarised): 42 s on 16 vCPUs (AMD EPYC).", "r²SCAN+SOC single point with density of states (20 atoms, 72 k-points, 576-point k-mesh for the density of states): 98 s on 16 vCPUs (AMD EPYC).", "Together these used 2.7 vCPU-hours."]}}